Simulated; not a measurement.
{"formula": "Pd12Sn3Si", "space_group": "P4/mmm", "property": "orbital make-up of the electronic states", "method": {"name": "r²SCAN, with Löwdin's projections of the states", "program": "our DFT code", "known_error": "In our tests on 61 crystals, our DFT code and VASP agreed within 0.05 eV on a centre and 1 point on a share nine times in ten, but another choice of orbitals often changes a share by 10 to 60% of itself, and typically moves a centre by 0.1 eV, or by 0.3 for an early metal's d and 0.7 for a metal's p."}, "notes": ["Our DFT code projects the states on free atoms' orbitals, made orthogonal by Löwdin's method, and our own script averages over energy, so counts and shares are approximate.", "A shell's centre is the mean energy of the middle 80% of its filled states, over all its element's atoms, and its marks are the means around their 10% and 90% points. Its count includes its share of the bonds, so a formally empty shell has one too.", "Energies are from the Fermi level, and states are counted down to −12 eV, or −17 for Sn 5s, Sn 5p and Si 3p. A shell may have gaps between its marks, so its centre is a mean and needn't be a level. Weight in a distant band can pull a mark far out, and the centre too.", "Densities of states are of both spins, and are converged to about 5%, except beside narrow peaks and in dips. Those at the Fermi level are averaged over about 0.1 eV, so beside a steep edge they take in its tail.", "The rest of the states lies in shells that aren't named, such as most elements' outer s, or in no orbital, as between the atoms. Most metals' empty p shells aren't projected on, so their neighbours' counts and shares take in part of that weight.", "These states are calculated without spin–orbit coupling, which would split Sn 5p."], "structure": {"cell": {"a": 3.97, "c": 15.795}, "sites": [["Pd", "1a", 0, 0, 0], ["Pd", "1b", 0, 0, 0.5], ["Pd", "2g", 0, 0, 0.256], ["Pd", "4i", 0, 0.5, 0.1278], ["Pd", "4i", 0, 0.5, 0.385], ["Sn", "1c", 0.5, 0.5, 0], ["Sn", "2h", 0.5, 0.5, 0.2554], ["Si", "1d", 0.5, 0.5, 0.5]], "relaxed_in": "r²SCAN", "starting_structure": "a calculated one from the Alexandria database"}, "values": {"filled_shells": {"Pd 4d": {"electrons_per_atom": 9.3, "centre_eV": -2.75, "lower_mark_eV": -4.8, "upper_mark_eV": -0.9}, "Sn 5s": {"electrons_per_atom": 1.4, "centre_eV": -7.43, "lower_mark_eV": -9.4, "upper_mark_eV": -0.8}, "Sn 5p": {"electrons_per_atom": 2.4, "centre_eV": -4.2, "lower_mark_eV": -5.8, "upper_mark_eV": -1.4}, "Si 3p": {"electrons_per_atom": 2.5, "centre_eV": -4.47, "lower_mark_eV": -5.9, "upper_mark_eV": -1.5}}, "states_at_the_fermi_level_per_eV_per_atom": 0.23, "mean_states_per_eV_per_atom_in_ranges_from_the_fermi_level": {"−1.5 to 0 eV": 1.17, "−0.3 to 0 eV": 0.64, "0 to 0.3 eV": 0.083, "0 to 1.5 eV": 0.31}, "shares_at_the_fermi_level_percent": {"Pd 4d": 86, "Sn 5p": 4, "Sn 5s": 3, "Si 3p": 1, "the rest": 6}, "states_at_the_fermi_level_per_eV_per_atom_of_its_element": {"Pd 4d": 0.27, "Sn 5s": 0.038, "Sn 5p": 0.049, "Si 3p": 0.046}}, "ground_state": {"method": "r²SCAN", "program": "our DFT code", "energy_above_hull_meV_per_atom": 60, "magnetic_order": "none"}, "notes_on_the_results": {"notes": ["Within 1.5 eV of the Fermi level the density of states, per eV and atom and averaged over about 0.1 eV, is highest (2.00) at −1.30 eV. Within 1.5 eV of the Fermi level it is lowest (0.060) at +0.20 eV."]}, "run_times": {"this_property": ["Our DFT code, r²SCAN single point with density of states (16 atoms, 243 k-points, 1,445-point k-mesh for the density of states): 63 s on 16 vCPUs (Intel Xeon)."]}}